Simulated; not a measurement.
{"property": "XPS core-level shifts at a defect", "host": "monoclinic HfO₂", "formula": "HfO2", "space_group": "P2_1/c", "defect": "Lu on a site of Hf next to Nb on a site of Hf", "symbol": "Lu_Hf–Nb_Hf(0)", "charge": 0, "series": ["Core-level shifts of Nb in monoclinic HfO₂", "Core-level shifts of Lu in monoclinic HfO₂", "Core-level shifts of the host's atoms around a guest on a site of Hf next to Nb on a site of Hf in monoclinic HfO₂"], "method": "Every value is calculated by DFT, and not measured, in the plane-wave PAW program VASP 6.6.1. The cell has 144 sites, on a lattice from r²SCAN in our DFT code, with one mean-value k-point, a cutoff of 410 eV, a finer grid for the density than usual and the PAW files Hf_sv_GW, Lu, Nb_sv and O. The start is the lowest state of this charge in an earlier search of many sites, shapes and spins, in r²SCAN and HSE06. Its relaxation is in the meta-GGA r²SCAN, as a closed shell. That state's bonds, charges and core levels are used to choose at most three atoms, within 5.5 Å of the defect. On that structure, r²SCAN, the screened hybrid HSE06 and the GGA PBEsol give each one's binding energy as the difference of two total energies (ΔSCF), without and with a whole core hole. Its electron leaves the cell, the valence electrons relax, and the atoms and the other core electrons are held. The hole has no spin, and there is no spin–orbit coupling. Such an energy holds a constant of the PAW file, so only its shift is given, from a reference in the same supercell. Our own code aligns each cell with the perfect one by its far atoms' core levels, and takes out the potential of a charged defect's images, as Kumagai and Oba's point charges (Phys. Rev. B 89, 195205) in the crystal's calculated static permittivity. Bader charges are from critic2, with the smooth valence density summed in the whole density's basins, so they can differ from all-electron ones. The warm-ups start from neutral atoms' density, which in a charged cell draws a harmless warning from VASP's mixer (BRMIX).", "definitions": "A positive shift is to a higher binding energy. It's that between two peaks of one sample, with one Fermi level, in the limit of few defects. A defect that moves the Fermi level also moves all the peaks together, which isn't counted. A charged defect's own potential is counted, with no screening by free carriers or by a nearby defect of the other sign. The initial-state part is from the Kohn–Sham core level in the ground state, and the screening part is the rest, which is negative where the electrons screen the hole better than at the reference. The final state is the one that an SCF with a closed shell reached, and there are no satellites, widths or intensities. Few atoms lie beside a dilute defect, so a shift doesn't show that its peak could be seen. A small v is a vacancy.", "lab_check": "This method missed its lab check, whose mark was a mean miss of 25%. On 36 shifts of a host's atom with one or two known bonds changed, r²SCAN's mean miss was 0.63 eV, or 56% of the measured shifts' mean size (59% in HSE06 and 52% in PBEsol). Of the 34 that were measured at 0.3 eV or more, it gave 33 the right sign and 1 almost no shift, but it gave the smaller shift of Si–H in silicon the wrong sign. All are lines of O, C, Si, Ge or As, so no metal's line was checked, and none was measured at a lone defect in a bulk crystal. They are of the same bond at a surface, at an interface or in a film, where its strain, screening and charge differ. Our shift was too large in 13 of the 14 where our defect was charged (mostly O–H), and too small in 15 of the 22 where it was neutral. On 6 shifts between two forms of a guest, mostly in heavily doped or implanted samples, r²SCAN's mean miss was 2.55 eV (89%), with every sign right. Most of that miss is from two shifts in SiO₂ between forms of opposite charge, which it made about 2.5 times too large.", "known_error": "In our tests in r²SCAN, a cell about twice as large moved 35 shifts at 16 charged defects by a mean 0.02 eV (1.5% of their mean size) and at most 0.08, and 12 shifts at 6 neutral ones by a mean 0.04 eV (6%) and at most 0.15, at a deep defect in silicon. A cutoff of 600 eV with harder PAW files for the light elements moved 20 shifts by a mean 0.01 eV (0.7%). Like atoms' core levels in the perfect cells differ by up to 0.04 eV, and mostly by under 0.01, so a shift of under 0.1 eV means little. Searching 61 defects again, with three times the random moves, found a lower state at 7 of their 183 stable charges (4%).", "lines": [{"line": "Nb 3d", "atom": "Nb1", "which": "the defect's own Nb", "neighbours_in_r²SCAN": "7 O at 1.89 to 2.25 Å", "Bader_charge_in_r²SCAN_e": 2.83, "against": "the line of Nb_Hf(+1) in the same crystal", "shift_eV": {"r²SCAN": -0.3, "HSE06": -0.31, "PBEsol": -0.29}, "agreement_between_methods": "The three methods agree on the sign. They span 0.02 eV, or 7% of their mean size.", "parts_in_r²SCAN_eV": {"initial_state": -0.32, "screening": 0.02}, "alignment_and_images_included_in_r²SCAN_eV": -0.25, "reference_sites_in_r²SCAN": [{"neighbours": "7 O at 1.93 to 2.24 Å", "Bader_charge_e": 2.84}]}, {"line": "Lu 4d", "atom": "Lu2", "which": "the defect's own Lu", "neighbours_in_r²SCAN": "7 O at 2.13 to 2.31 Å", "Bader_charge_in_r²SCAN_e": 2.21, "against": "the line of Lu_Hf(-1) in the same crystal", "shift_eV": {"r²SCAN": 0.33, "HSE06": 0.33, "PBEsol": 0.31}, "agreement_between_methods": "The three methods agree on the sign. They span 0.02 eV, or 6% of their mean size.", "parts_in_r²SCAN_eV": {"initial_state": 0.35, "screening": -0.02}, "alignment_and_images_included_in_r²SCAN_eV": 0.2, "reference_sites_in_r²SCAN": [{"neighbours": "7 O at 2.14 to 2.33 Å", "Bader_charge_e": 2.2}]}, {"line": "O 1s", "atom": "O3", "which": "the O whose bonds the defect changes most, or one of several such, which is on or near a site of its own, 1.9 Å from the nearest part of the defect", "neighbours_in_r²SCAN": "1 Nb at 1.89 Å, 1 Hf at 2.18 Å and 1 Lu at 2.21 Å", "Bader_charge_in_r²SCAN_e": -1.21, "against": "the line of O on the same kind of site in the perfect crystal", "shift_eV": {"r²SCAN": 0.19, "HSE06": 0.2, "PBEsol": 0.17}, "shift_from_the_mean_line_of_all_its_sites_eV": {"r²SCAN": -0.06, "HSE06": -0.06, "PBEsol": -0.06}, "agreement_between_methods": "The three methods agree on the sign. They span 0.03 eV, or 16% of their mean size.", "parts_in_r²SCAN_eV": {"initial_state": 0.45, "screening": -0.26}, "alignment_and_images_included_in_r²SCAN_eV": -0.06, "reference_sites_in_r²SCAN": [{"share": 0.5, "neighbours": "4 Hf at 2.14 to 2.25 Å", "Bader_charge_e": -1.36, "shift_from_the_mean_eV": 0.24}, {"is_this_atom's": true, "share": 0.5, "neighbours": "3 Hf at 2.04 to 2.14 Å", "Bader_charge_e": -1.3, "shift_from_the_mean_eV": -0.24}]}], "structure_in_r²SCAN": {"shape": "One Nb lies on a 7-fold site of Hf, with 7 O at 1.89 to 2.25 Å. One Lu lies on a 7-fold site of Hf, with 7 O at 2.13 to 2.31 Å. Those two atoms are 3.94 Å apart.", "largest_force_eV_per_Å": 0.03, "triplet_above_the_closed_shell_at_this_structure_and_k_point_eV": 3.86, "nearest_and_most_shifted_atoms": {"columns": "atom, x, y and z (Å from the defect's middle), Bader charge (e), and initial-state shift (eV; Hf 4f, Lu 4d, Nb 3d and O 1s) from its own site in the perfect crystal, or for one of the defect's own atoms from its reference", "rows": ["Nb1 1.438 1.328 -0.219 +2.83 -0.32", "Lu2 -1.438 -1.328 0.220 +2.21 +0.35", "O3 -0.132 0.310 -0.498 -1.21 +0.45", "O4 0.332 2.772 0.449 -1.23 +0.70", "O5 2.095 -0.105 1.128 -1.32 +0.33", "O6 0.758 1.944 -2.094 -1.26 +0.31", "O7 2.988 2.387 -1.156 -1.32 +0.33", "O8 0.384 -2.398 0.521 -1.31 -0.29", "O9 -2.131 -2.832 -1.256 -1.36 -0.22", "O10 2.578 2.336 1.399 -1.33 +0.23", "O11 -0.657 -0.614 2.186 -1.30 -0.28", "O12 2.524 -0.231 -1.424 -1.34 +0.09", "O13 -3.067 -0.131 1.250 -1.37 -0.26", "O14 -2.568 -2.894 1.443 -1.36 -0.13", "O15 -2.552 -0.209 -1.461 -1.37 -0.10", "Hf16 1.016 -1.739 2.391 +2.65 -0.11"]}, "references": {"Lu_Hf(-1)": "One Lu lies on a 7-fold site of Hf, with 7 O at 2.14 to 2.33 Å.", "Nb_Hf(+1)": "One Nb lies on a 7-fold site of Hf, with 7 O at 1.93 to 2.24 Å."}, "primitive_cell_Å": ["5.1136 0.0000 -0.0068", "0.0000 5.1816 0.0000", "-0.8647 0.0000 5.2237"], "supercell_matrix": [[-1, 2, -1], [1, 2, 1], [2, -1, -1]], "nearest_image_Å": 12.4}, "run_times": ["r²SCAN relaxation in VASP, with core levels and a triplet's single point, 3 runs (144 atoms): 878 to 1,594 s each on 16 vCPUs (AMD EPYC, Intel Xeon).", "r²SCAN relaxation of the perfect cell in VASP, with core levels (144 atoms): 401 s on 16 vCPUs (AMD EPYC).", "r²SCAN single point in VASP, and its Bader charges in critic2, 4 runs (144 atoms): 479 to 600 s each on 16 vCPUs (AMD EPYC, Intel Xeon).", "r²SCAN single points without a core hole and with each, in VASP, from a semilocal warm-up, 4 runs (144 atoms): 464 to 2,510 s each on 16 vCPUs (AMD EPYC).", "HSE06 single point without a core hole, in VASP, from a semilocal warm-up, 4 runs (144 atoms): 1,371 to 1,773 s each on 16 vCPUs (AMD EPYC, Intel Xeon).", "HSE06 single point with a core hole, in VASP, from a semilocal warm-up, 7 runs (144 atoms): 1,078 to 2,594 s each on 16 vCPUs (AMD EPYC, Intel Xeon).", "PBEsol single points without a core hole and with each, in VASP, from a semilocal warm-up, 4 runs (144 atoms): 287 to 1,309 s each on 16 vCPUs (AMD EPYC).", "PBEsol single point without a core hole, in VASP, from a semilocal warm-up (144 atoms): 178 s on 16 vCPUs (AMD EPYC)."]}